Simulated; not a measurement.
{"formula": "K2Ca3Si3O10", "space_group": "P-1", "property": "electric field gradients and quadrupole couplings", "method": {"name": "r²SCAN", "program": "dft", "known_error": "In our tests on 74 crystals, 83 quadrupole couplings of various elements lay typically 10% from the measured ones, and within 25% four times in five, though small ones can be far off."}, "notes": ["The gradients are for atoms at rest. Vzz is the tensor's principal value of largest size. A coupling is the size of eQVzz/h, for the isotope's tabulated quadrupole moment Q (Stone, IAEA, INDC(NDS)-0833, 2021). A site's number counts its element's sites in the structure's order.", "The remaining notes are on the crystal's structure and ground state.", "The gap in r²SCAN is typically 20 to 30% too narrow, by our tests."], "caution": "Some of these results are doubtful; see the notes after them.", "values": {"sites": {"K1": {"Vzz_1e21_V_per_m2": 1.87, "asymmetry": 0.62, "Vzz_axis": "at 40° to its shortest bond (to O)", "isotope": "39K", "quadrupole_coupling_size_MHz": 2.72, "highest_NQR_line_MHz": 1.45}, "K2": {"Vzz_1e21_V_per_m2": -2.85, "asymmetry": 0.44, "Vzz_axis": "at 32° to its shortest bond (to O)", "isotope": "39K", "quadrupole_coupling_size_MHz": 4.16, "highest_NQR_line_MHz": 2.15}, "Ca1": {"Vzz_1e21_V_per_m2": -2.54, "asymmetry": 0.32, "isotope": "43Ca", "quadrupole_coupling_size_MHz": 2.5, "highest_NQR_line_MHz": 0.531}, "Ca2": {"Vzz_1e21_V_per_m2": -1.24, "asymmetry": 0.28, "isotope": "43Ca", "quadrupole_coupling_size_MHz": 1.22, "highest_NQR_line_MHz": 0.26}, "Ca3": {"Vzz_1e21_V_per_m2": 3.48, "asymmetry": 0.81, "isotope": "43Ca", "quadrupole_coupling_size_MHz": 3.43, "highest_NQR_line_MHz": 0.684}, "Si1": {"Vzz_1e21_V_per_m2": -0.9, "asymmetry": 0.89}, "Si2": {"Vzz_1e21_V_per_m2": 3.07, "asymmetry": 0.77}, "Si3": {"Vzz_1e21_V_per_m2": -4.58, "asymmetry": 0.74}, "O1": {"Vzz_1e21_V_per_m2": 3.91, "asymmetry": 0.03, "isotope": "17O", "quadrupole_coupling_size_MHz": 2.42, "highest_NQR_line_MHz": 0.726}, "O2": {"Vzz_1e21_V_per_m2": 4.18, "asymmetry": 0.36, "isotope": "17O", "quadrupole_coupling_size_MHz": 2.59, "highest_NQR_line_MHz": 0.759}, "O3": {"Vzz_1e21_V_per_m2": 4.04, "asymmetry": 0.22, "isotope": "17O", "quadrupole_coupling_size_MHz": 2.5, "highest_NQR_line_MHz": 0.744}, "O4": {"Vzz_1e21_V_per_m2": 3.67, "asymmetry": 0.57, "isotope": "17O", "quadrupole_coupling_size_MHz": 2.27, "highest_NQR_line_MHz": 0.645}, "O5": {"Vzz_1e21_V_per_m2": 4.5, "asymmetry": 0.14, "isotope": "17O", "quadrupole_coupling_size_MHz": 2.78, "highest_NQR_line_MHz": 0.832}, "O6": {"Vzz_1e21_V_per_m2": 9.1, "asymmetry": 0.05, "isotope": "17O", "quadrupole_coupling_size_MHz": 5.64, "highest_NQR_line_MHz": 1.69}, "O7": {"Vzz_1e21_V_per_m2": 8.04, "asymmetry": 0.18, "isotope": "17O", "quadrupole_coupling_size_MHz": 4.98, "highest_NQR_line_MHz": 1.48}, "O8": {"Vzz_1e21_V_per_m2": 3.95, "asymmetry": 0.27, "isotope": "17O", "quadrupole_coupling_size_MHz": 2.44, "highest_NQR_line_MHz": 0.723}, "O9": {"Vzz_1e21_V_per_m2": 4.43, "asymmetry": 0.09, "isotope": "17O", "quadrupole_coupling_size_MHz": 2.74, "highest_NQR_line_MHz": 0.822}, "O10": {"Vzz_1e21_V_per_m2": 4.46, "asymmetry": 0.45, "isotope": "17O", "quadrupole_coupling_size_MHz": 2.76, "highest_NQR_line_MHz": 0.799}}}, "structure": {"cell": {"a": 5.665, "b": 7.39, "c": 11.895, "alpha": 85.73, "beta": 80.53, "gamma": 88.41}, "sites": [["K", "2i", 0.1687, 0.4411, 0.3507], ["K", "2i", 0.2787, 0.5401, 0.875], ["Ca", "2i", 0.1726, 0.9713, 0.3609], ["Ca", "2i", 0.2093, 0.7447, 0.1251], ["Ca", "2i", 0.2696, 0.0039, 0.8427], ["Si", "2i", 0.2468, 0.2291, 0.0796], ["Si", "2i", 0.3406, 0.313, 0.6498], ["Si", "2i", 0.362, 0.7548, 0.59], ["O", "2i", 0.0812, 0.2386, 0.7043], ["O", "2i", 0.1068, 0.2164, 0.9697], ["O", "2i", 0.12, 0.8316, 0.5499], ["O", "2i", 0.1294, 0.07, 0.1751], ["O", "2i", 0.2123, 0.4333, 0.125], ["O", "2i", 0.3247, 0.537, 0.6356], ["O", "2i", 0.4198, 0.2457, 0.5208], ["O", "2i", 0.4647, 0.8537, 0.6862], ["O", "2i", 0.4641, 0.7504, 0.2693], ["O", "2i", 0.4666, 0.8113, 0.9604]], "relaxed_in": "r²SCAN", "starting_structure": "a measured one from the Crystallography Open Database"}, "ground_state": {"method": "r²SCAN", "program": "dft", "energy_above_hull_meV_per_atom": 0, "magnetic_order": "none"}, "notes_on_the_results": {"notes": ["Where the asymmetry is near 1, Vzz's sign and axis say little."]}, "run_times": {"this_property": ["r²SCAN single point with electric field gradients (36 atoms, 96 k-points): 20 s on 16 vCPUs (AMD EPYC)."]}}